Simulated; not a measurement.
{"formula": "YCuHfS4", "space_group": "Imma", "property": "lattice thermal conductivity", "of": {"temperature_K": 300}, "method": {"name": "the phonons' Boltzmann equation with three-phonon, four-phonon and isotope scattering, and wave-like tunnelling between branches, on forces from r²SCAN", "program": "The DFT code, phono3py 4.13 and FourPhonon 1.3, with our own scripts for the force constants", "known_error": "In our test of r²SCAN near 300 K on 44 crystals that are bonded in three dimensions, it lay typically 13% above single crystals' measured values and 50% above polycrystals', and one in ten was off by a factor of 2."}, "notes": ["The crystal is taken as perfectly ordered, and any mixing of its elements on one kind of site, as in a solid solution, would usually lower the conductivity, and greatly if their masses differ widely.", "The conductivity is a mean over directions, for the perfect lattice as it is at 0 K, whether or not that survives to this temperature.", "The force constants were fitted to the forces in 100 randomly displaced supercells, without the long-range forces of Born charges, for which the crystal's gap in r²SCAN is too narrow.", "The strongest bonds set the cubic forces' share, which says little of a loosely held atom.", "The carriers' medians are weighted by the heat that each mode carries, and that of the free path needn't be the product of the other two. These medians follow whichever modes still carry the heat, so more scattering can raise them.", "Branches are counted from the lowest at each wavevector.", "The phonons' mesh has 630 wavevectors, and a listed mode's share of the heat is that of all its equivalent wavevectors together. The modes nearest Γ also stand for the longer waves that the mesh misses, so their shares, and those of the lowest frequencies, depend on the mesh.", "Tunnelling between branches is in the conductivity, and is left out of the shares of the heat and of the medians.", "An element's sites are numbered in the order in which the structure lists them.", "Wavevectors q are in the reciprocal axes of the conventional cell.", "The values leave out spin–orbit coupling.", "The remaining notes are on the crystal's structure and ground state.", "r²SCAN puts Cu's and Ag's filled d levels too high, so such a compound's gap is typically 0.6 to 1.1 eV too narrow, and can close."], "structure": {"cell": {"a": 7.431, "b": 7.594, "c": 10.681}, "sites": [["Y", "4a", 0, 0, 0], ["Cu", "4e", 0, 0.25, 0.6212], ["Hf", "4c", 0.25, 0.25, 0.25], ["S", "8h", 0, 0.0138, 0.2552], ["S", "8i", 0.244, 0.25, 0.4873]], "relaxed_in": "r²SCAN", "starting_structure": "a calculated one from the Alexandria database"}, "values": {"conductivity_W_per_m_K": 2.4, "conductivity_by_axis_W_per_m_K": {"a": 3.0, "b": 2.1, "c": 2.2}, "isotopically_pure_conductivity_W_per_m_K": 2.4, "conductivity_in_100_nm_grains_W_per_m_K": 1.5, "conductivity_by_axis_within_one_100_nm_grain_W_per_m_K": {"a": 1.8, "b": 1.4, "c": 1.3}, "frequency_below_which_heat_is_carried_in_100_nm_grains_cm-1": {"50%": 47, "90%": 187}, "percent_of_heat_by_the_lowest_three_branches_in_100_nm_grains": 69, "lattice_thermal_diffusivity_mm2_per_s": 1.4, "isochoric_heat_capacity_MJ_per_m3_K": 1.76, "heat_carriers": {"median_free_path_nm": 58, "median_speed_km_per_s": 2.3, "median_lifetime_ps": 21, "percent_of_heat_capacity_that_carries_half_the_heat": 0.4}, "frequency_below_which_heat_is_carried_cm-1": {"50%": 34, "90%": 112}, "percent_of_heat_by_frequency_cm-1": {"0 to 20": 20, "20 to 40": 40, "40 to 60": 20, "60 to 80": 5, "80 to 100": 2, "100 to 120": 3, "120 to 140": 1, "140 to 160": 1, "160 to 180": 1, "180 to 200": 2, "over 200": 5}, "percent_of_heat_by_branch": {"1": 31, "2": 37, "3": 13, "4": 3, "5": 1, "6": 1, "7 to 42": 14}, "modes_that_carry_the_most_heat": [{"branch": 2, "at": "q = (1/9, 0, 0)", "equivalent_wavevectors": 2, "frequency_cm-1": 15, "speed_km_per_s": 2.9, "lifetime_ps": 210, "percent_of_heat": 5.0}, {"branch": 2, "at": "q = (0, 0, 1/5)", "equivalent_wavevectors": 2, "frequency_cm-1": 18, "speed_km_per_s": 2.8, "lifetime_ps": 140, "percent_of_heat": 4.1}, {"branch": 1, "at": "q = (1/9, 0, 0)", "equivalent_wavevectors": 2, "frequency_cm-1": 12, "speed_km_per_s": 2.4, "lifetime_ps": 240, "percent_of_heat": 4.0}, {"branch": 1, "at": "q = (0, 1/7, 0)", "equivalent_wavevectors": 2, "frequency_cm-1": 15, "speed_km_per_s": 2.3, "lifetime_ps": 180, "percent_of_heat": 3.9}, {"branch": 2, "at": "q = (0, 1/7, 1/5)", "equivalent_wavevectors": 4, "frequency_cm-1": 22, "speed_km_per_s": 2.3, "lifetime_ps": 76, "percent_of_heat": 2.6}, {"branch": 1, "at": "q = (1/9, 1/7, 1/5)", "equivalent_wavevectors": 8, "frequency_cm-1": 24, "speed_km_per_s": 2.3, "lifetime_ps": 41, "percent_of_heat": 2.5}, {"branch": 2, "at": "q = (1/9, 0, 1/5)", "equivalent_wavevectors": 4, "frequency_cm-1": 21, "speed_km_per_s": 2.5, "lifetime_ps": 60, "percent_of_heat": 2.4}, {"branch": 3, "at": "q = (1/9, 0, 0)", "equivalent_wavevectors": 2, "frequency_cm-1": 26, "speed_km_per_s": 5.1, "lifetime_ps": 32, "percent_of_heat": 2.3}], "heat_capacity_weighted_anharmonic_linewidth_percent_of_frequency": 3.6, "cubic_forces_at_classical_thermal_displacements_percent_of_harmonic": 19, "four_phonon_percent_of_heat_carrying_phonons_scattering": 12, "tunnelling_percent_of_conductivity": 9}, "ground_state": {"method": "r²SCAN", "program": "dft", "energy_above_hull_meV_per_atom": 10, "magnetic_order": "none"}, "notes_on_the_results": {"notes": ["The conductivity would be 16% higher without four-phonon scattering, and unchanged in the relaxation-time approximation.", "Our own correction for the longest sound waves, which phono3py's mesh samples poorly, gives 15% of the conductivity.", "The grains' walls are taken to scatter every phonon. The conductivity in grains includes 0.21 W/(m K) of tunnelling, which was calculated again with the walls' scattering added to the modes' widths. The values by axis within one grain include tunnelling.", "Tunnelling isn't calculated again for the mean values without four-phonon scattering and with one isotope of each element, but is held at 0.21 W/(m K).", "By the fitted force constants, the lowest optical mode at Γ is 53 cm⁻¹, with 60% of its kinetic energy on Hf, 26% on Y and 15% on S (10% on S2); and the lowest mode of the waves that double the cell, at q = (0, 1/2, 1/2), is 43 cm⁻¹, moving the atoms mostly along a, with 56% of its kinetic energy on Hf, 20% on S (10% on S1) and 18% on Y. A mode can be low because its atoms are heavy, so these shares needn't show which atom is held most loosely.", "A separate calculation of its harmonic spectrum, by frozen waves, found no imaginary mode at its own wavevectors."]}, "run_times": {"this_property": ["Drawing of randomly displaced supercells: 1 s on 4 vCPUs (AMD EPYC).", "r²SCAN single point, 104 runs: from 15 s (42 atoms, 24 k-points) to 99 s (70 atoms, 36 k-points) on 16 vCPUs, summing to 75 min.", "phono3py and FourPhonon, phonon Boltzmann transport with three-phonon scattering and randomly sampled four-phonon processes, after a fit of force constants to given forces (14 atoms, 630 three-phonon q-points): 3.7 min on 16 vCPUs (AMD EPYC).", "Together these used 21 vCPU-hours."]}}